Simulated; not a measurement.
{"formula": "Bi2S3", "space_group": "Pnma", "property": "the optical frequencies, with the atoms that move in each", "method": {"name": "lattice dynamics at Γ, starting from the crystal as relaxed in r²SCAN+D3", "program": "our DFT code", "run_in": "r²SCAN+D3", "as_run": ["Our DFT code calculated the vibrations at Γ by perturbation theory in r²SCAN+D3, for the relaxed crystal."], "in_general": "The harmonic frequencies at the zone centre of the primitive cell are calculated in the ground state's own method and magnetic order, for a metal or an insulator. They leave out the longitudinal shift, anharmonicity and the rest of the zone, so they can't show that a crystal is stable. Against 15 or more crystals' measurements, r²SCAN's and HSE06's highest frequency was typically 2 or 3% off, more if soft. Our DFT code gives the force constants, or VASP the forces on displaced atoms, from which our own scripts take them. The scripts impose the crystal's symmetry and the acoustic sum rule, and find the modes."}, "notes": ["Our DFT code calculated the vibrations at Γ by perturbation theory in r²SCAN+D3, for the relaxed crystal."], "caution": "Some of these results are doubtful; see the notes after them.", "structure": {"cell": {"a": 11.359, "b": 3.984, "c": 11.071}, "sites": [["Bi", "4c", 0.0137, 0.25, 0.1743], ["Bi", "4c", 0.3395, 0.25, 0.9672], ["S", "4c", 0.049, 0.25, 0.6285], ["S", "4c", 0.214, 0.25, 0.3069], ["S", "4c", 0.3785, 0.25, 0.5572]], "relaxed_in": "r²SCAN+D3", "starting_structure": "a measured one from the Crystallography Open Database"}, "values": {"lowest_optical_vibration_at_Γ_in_cm⁻¹": 19, "highest_vibration_at_Γ_without_the_longitudinal_shift_in_cm⁻¹": 306}, "notes_on_the_results": {"notes": ["Optical vibrations at Γ in cm⁻¹, each with the element that has the largest share of its kinetic energy: 19 (86% Bi), 29 (93% Bi), 33 (98% Bi), 34 (93% Bi), 36 (97% Bi), 42 (96% Bi), 45 (90% Bi), 46 (95% Bi), 46 (95% Bi), 51 (96% Bi), 52 (96% Bi), 55 (82% Bi), 59 (93% Bi), 61 (87% Bi), 75 (92% Bi), 77 (79% Bi), 79 (75% Bi), 85 (88% Bi), 88 (92% Bi), 100 (93% Bi), 105 (81% S), 107 (91% Bi), 117 (68% S), 120 (87% S), 134 (85% S), 173 (99% S), 180 (98% S), 181 (96% S), 182 (99% S), 191 (89% S), 191 (82% S), 192 (96% S), 193 (95% S), 201 (96% S), 206 (96% S), 206 (96% S), 211 (96% S), 218 (99% S), 218 (99% S), 223 (92% S), 223 (90% S), 227 (95% S), 231 (98% S), 232 (98% S), 243 (98% S), 245 (94% S), 245 (95% S), 247 (91% S), 262 (95% S), 268 (96% S), 274 (92% S), 275 (95% S), 282 (95% S), 282 (89% S), 288 (94% S), 291 (93% S), 306 (91% S). In a polar crystal these are the transverse frequencies.", "The lowest frequency is too near zero to tell whether the crystal would distort, since for such a vibration a real one under 20 cm⁻¹ can't be told from an imaginary one.", "Each element's frequency in cm⁻¹, if one of its atoms moved in every primitive cell, all in step, with the other atoms held, as a root mean square over sites and directions: Bi 87 and S 218. That leaves out the forces between an atom and its own copies, the nearest 4.0 Å away, so an atom that moved alone could be far faster. The root mean square of all the frequencies at Γ, with the three acoustic ones as zero, is 178 cm⁻¹."], "on_the_method": {"caveats": ["The lowest frequency is too near zero to tell whether the crystal would distort, since for such a vibration a real one under 20 cm⁻¹ can't be told from an imaginary one."]}}, "run_times": {"this_calculation": ["Our DFT code, r²SCAN+D3 DFPT Γ-point phonons with their ground state (20 atoms, 32 k-points): 21 min on 16 vCPUs (Intel Xeon)."]}}